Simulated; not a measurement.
{"formula": "YPt2Ge3", "space_group": "C2/m", "property": "Bader charges", "method": {"name": "r²SCAN, with Bader's analysis of the density", "program": "our DFT code", "known_error": "In our tests on over 100 crystals, our DFT code's and VASP's mean charges of an element differed by 0.01 e in the median, and by about 0.3 e at most, in perchlorates, where our DFT code's match a calculation with all the electrons."}, "notes": ["Sites are numbered by element in the order of the structure's list, and are given only where an element's atoms differ by 0.05 e or more.", "A Bader charge is not an oxidation state: in a salt it's usually smaller, and in an alloy it also counts how the atoms share the space.", "Our own script averages the atoms' charges, and gives any maximum of the density on a bond between two like atoms of a non-metal or metalloid to those atoms.", "Electrons between the atoms, as in an electride, count as an atom's unless the density has a maximum there.", "The values leave out spin–orbit coupling."], "values": {"mean_charges_e": {"Y": 1.78, "Pt": -1.2, "Ge": 0.21}, "charges_of_unlike_sites_e": {"Pt1": -1.12, "Pt2": -1.28, "Ge1": 0.33, "Ge2": 0.14, "Ge3": 0.16}, "mean_basin_volumes_Å3": {"Y": 14.5, "Pt": 22.7, "Ge": 16.5}}, "structure": {"cell": {"a": 15.816, "b": 4.124, "c": 7.443, "beta": 115.43}, "sites": [["Y", "4i", 0.1245, 0, 0.1513], ["Pt", "4i", 0.2113, 0, 0.6936], ["Pt", "4i", 0.4899, 0, 0.1774], ["Ge", "4i", 0.0442, 0, 0.677], ["Ge", "4i", 0.3172, 0, 0.1088], ["Ge", "4i", 0.3393, 0, 0.5405]], "relaxed_in": "r²SCAN", "starting_structure": "a calculated one from the Alexandria database"}, "ground_state": {"method": "r²SCAN", "program": "our DFT code", "energy_above_hull_meV_per_atom": 79, "magnetic_order": "none"}, "run_times": {"this_property": ["Our DFT code, r²SCAN single point with Bader charges (12 atoms, 432 k-points): 12 s on 16 vCPUs (AMD EPYC)."]}}